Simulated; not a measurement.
{"series": "Reductive elimination of H–X from WHX4, in the gas", "what_changes": "the ligand X", "about": "These values are gathered from the members' own records, and the series may have further members that aren't given here. A pair of members is compared in the methods that have both. The methods disagree on it if two put it in opposite orders, each by more than any stated margin, and it's otherwise too close to tell if one is within that margin. Signs are counted likewise. A percentage is null where the mean size is within the margin. Agreement between methods doesn't show that they're right.", "quantities": [{"quantity": "the reaction's enthalpy at 298 K, in kJ/mol", "methods_and_checks": ["Single points, in Gaussian bases, on PBE0-D3(BJ) structures, with shared vibrational and spin–orbit terms. CCSD(T) is in a triple-zeta basis, with MP2's correction to quadruple zeta. A member may never have been made. The check that follows covers only the members that are marked as within it. On 16 measured enthalpies of reductive elimination (of H2, CH4, SiH4 or a halogen, mostly from groups 13 and 14), ωB97M-V is off by a mean of 11 kJ/mol (3.7%), and passes the marks that were set beforehand."], "members": [{"member": "WHF4 (X = F)", "ωB97M-V": 188.8, "PBE0-D3(BJ)": 180.5, "r²SCAN-D4": 214.4, "ωB97M(2)": 194.7, "CCSD(T)": 184.3}, {"member": "WHCl4 (X = Cl)", "note": "In ωB97M-V, the saddle is a mixture of spins (⟨S²⟩ is 1.31, against 0.75 for a pure doublet), and its energy isn't corrected for that. Its own record has more doubts.", "ωB97M-V": 114.7, "PBE0-D3(BJ)": 128.7, "r²SCAN-D4": 150.5, "ωB97M(2)": 131.9, "CCSD(T)": 121.3}, {"member": "WHBr4 (X = Br)", "note": "ωB97M-V's barrier is 27 kJ/mol below CCSD(T)'s 205 (both electronic), so the main value is unsure. Its own record has more doubts.", "ωB97M-V": 121.4, "PBE0-D3(BJ)": 142.6, "r²SCAN-D4": 161.8, "ωB97M(2)": 149.0, "CCSD(T)": 136.3}], "agreement": {"margin": 4.0, "all methods": {"on_each_member's_sign": {"agree": 3, "disagree": 0}, "on_each_pair's_order": {"agree": 3, "disagree": 0}}, "PBE0-D3(BJ) against ωB97M-V": {"on_each_member's_sign": {"agree": 3, "disagree": 0}, "on_each_pair's_order": {"agree": 3, "disagree": 0}, "mean_difference": 8.97, "mean_absolute_difference_as_percent_of_the_mean_size": 10.2, "mean_absolute_difference_in_changes_between_members_as_percent_of_their_mean_size": 39.8}, "r²SCAN-D4 against ωB97M-V": {"on_each_member's_sign": {"agree": 3, "disagree": 0}, "on_each_pair's_order": {"agree": 3, "disagree": 0}, "mean_difference": 33.9, "mean_absolute_difference_as_percent_of_the_mean_size": 24.0, "mean_absolute_difference_in_changes_between_members_as_percent_of_their_mean_size": 20.0}, "ωB97M(2) against ωB97M-V": {"on_each_member's_sign": {"agree": 3, "disagree": 0}, "on_each_pair's_order": {"agree": 3, "disagree": 0}, "mean_difference": 16.9, "mean_absolute_difference_as_percent_of_the_mean_size": 11.9, "mean_absolute_difference_in_changes_between_members_as_percent_of_their_mean_size": 29.3}, "CCSD(T) against ωB97M-V": {"on_each_member's_sign": {"agree": 3, "disagree": 0}, "on_each_pair's_order": {"agree": 3, "disagree": 0}, "mean_difference": 5.67, "mean_absolute_difference_as_percent_of_the_mean_size": 6.1, "mean_absolute_difference_in_changes_between_members_as_percent_of_their_mean_size": 26.2}}}, {"quantity": "the saddle point's enthalpy over the separate reactants at 298 K, in kJ/mol", "methods_and_checks": ["Single points, in Gaussian bases, on PBE0-D3(BJ) structures, with shared vibrational and spin–orbit terms. CCSD(T) is in a triple-zeta basis, with MP2's correction to quadruple zeta. A member may never have been made. The check that follows covers only the members that are marked as within it. A check on 9 measured activation energies (of β-hydride elimination from alkyls of B, Al and Ga, and of the decay of SiH4, Si2H6 and GeH4) missed its marks, as only 5 gave a saddle in PBE0. With ωB97M-V added for such saddles, 9 of the same cases give one, and ωB97M-V is off by a mean of 10 kJ/mol (6.3%), and most on Si2H6, whose saddle lies under its products. Its changes between like molecules are 83% off, and too few are clear for a verdict."], "members": [{"member": "WHF4 (X = F)", "note": "The saddle is a doublet, and leads to products of that spin or to their complex. Reaching the quartet product needs a change of spin, and a saddle in that spin may lie lower.", "ωB97M-V": 192.1, "PBE0-D3(BJ)": 192.8, "r²SCAN-D4": 195.0, "ωB97M(2)": 193.5, "CCSD(T)": 190.3}, {"member": "WHCl4 (X = Cl)", "note": "The saddle is a doublet, and leads to products of that spin or to their complex. Reaching the quartet product needs a change of spin, and a saddle in that spin may lie lower. In ωB97M-V, the saddle is a mixture of spins (⟨S²⟩ is 1.31, against 0.75 for a pure doublet), and its energy isn't corrected for that. CCSD(T) is unsure for the saddle, whose T1 diagnostic is 0.041. The DFT code warned of the saddle in CCSD(T) (excited root, other roots), so that method's value is less sure.", "ωB97M-V": 161.6, "PBE0-D3(BJ)": 180.2, "r²SCAN-D4": 190.0, "ωB97M(2)": 178.4, "CCSD(T)": 180.3}, {"member": "WHBr4 (X = Br)", "note": "The saddle is a doublet, and leads to products of that spin or to their complex. Reaching the quartet product needs a change of spin, and a saddle in that spin may lie lower. ωB97M-V's barrier is 27 kJ/mol below CCSD(T)'s 205 (both electronic), so the main value is unsure. In ωB97M-V, the saddle is a mixture of spins (⟨S²⟩ is 1.45, against 0.75 for a pure doublet), and its energy isn't corrected for that. The DFT code warned of the saddle in CCSD(T) (excited root, other roots), so that method's value is less sure.", "ωB97M-V": 167.3, "PBE0-D3(BJ)": 190.5, "r²SCAN-D4": 201.1, "ωB97M(2)": 192.6, "CCSD(T)": 194.7}], "agreement": {"margin": 4.0, "all methods": {"on_each_member's_sign": {"agree": 3, "disagree": 0}, "on_each_pair's_order": {"agree": 2, "disagree": 1}}, "PBE0-D3(BJ) against ωB97M-V": {"on_each_member's_sign": {"agree": 3, "disagree": 0}, "on_each_pair's_order": {"agree": 2, "disagree": 0, "too_close_to_tell": 1}, "mean_difference": 14.2, "mean_absolute_difference_as_percent_of_the_mean_size": 8.2, "mean_absolute_difference_in_changes_between_members_as_percent_of_their_mean_size": 73.8}, "r²SCAN-D4 against ωB97M-V": {"on_each_member's_sign": {"agree": 3, "disagree": 0}, "on_each_pair's_order": {"agree": 2, "disagree": 1}, "mean_difference": 21.7, "mean_absolute_difference_as_percent_of_the_mean_size": 12.5, "mean_absolute_difference_in_changes_between_members_as_percent_of_their_mean_size": 101.3}, "ωB97M(2) against ωB97M-V": {"on_each_member's_sign": {"agree": 3, "disagree": 0}, "on_each_pair's_order": {"agree": 2, "disagree": 0, "too_close_to_tell": 1}, "mean_difference": 14.5, "mean_absolute_difference_as_percent_of_the_mean_size": 8.3, "mean_absolute_difference_in_changes_between_members_as_percent_of_their_mean_size": 78.4}, "CCSD(T) against ωB97M-V": {"on_each_member's_sign": {"agree": 3, "disagree": 0}, "on_each_pair's_order": {"agree": 2, "disagree": 1}, "mean_difference": 14.8, "mean_absolute_difference_as_percent_of_the_mean_size": 9.2, "mean_absolute_difference_in_changes_between_members_as_percent_of_their_mean_size": 95.7}}}]}